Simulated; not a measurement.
{"property": "XPS core-level shifts at a defect", "host": "bixbyite In₂O₃", "formula": "In2O3", "space_group": "Ia-3", "defect": "Ga on a site of In next to an interstitial O", "symbol": "Ga_In–O_i(0)", "charge": 0, "series": ["Core-level shifts of Ga in bixbyite In₂O₃", "Core-level shifts of the host's atoms around a guest on a site of In next to an interstitial O in bixbyite In₂O₃"], "method": "Every value is calculated by DFT, and not measured, in the plane-wave PAW program VASP 6.6.1. The cell has 160 sites, on a lattice from r²SCAN in our DFT code, with one mean-value k-point, a cutoff of 410 eV, a finer grid for the density than usual and the PAW files Ga_d_GW, In_d and O. The start is the lowest state of this charge in an earlier search of many sites, shapes and spins, in r²SCAN and HSE06. Its relaxation is in the meta-GGA r²SCAN, as a closed shell. That state's bonds, charges and core levels are used to choose at most three atoms, within 5.5 Å of the defect. On that structure, r²SCAN, the screened hybrid HSE06 and the GGA PBEsol give each one's binding energy as the difference of two total energies (ΔSCF), without and with a whole core hole. Its electron leaves the cell, the valence electrons relax, and the atoms and the other core electrons are held. The hole has no spin, and there is no spin–orbit coupling. Such an energy holds a constant of the PAW file, so only its shift is given, from a reference in the same supercell. Our own code aligns each cell with the perfect one by its far atoms' core levels, and takes out the potential of a charged defect's images, as Kumagai and Oba's point charges (Phys. Rev. B 89, 195205) in the crystal's calculated static permittivity. Bader charges are from critic2, with the smooth valence density summed in the whole density's basins, so they can differ from all-electron ones. The warm-ups start from neutral atoms' density, which in a charged cell draws a harmless warning from VASP's mixer (BRMIX).", "definitions": "A positive shift is to a higher binding energy. It's that between two peaks of one sample, with one Fermi level, in the limit of few defects. A defect that moves the Fermi level also moves all the peaks together, which isn't counted. A charged defect's own potential is counted, with no screening by free carriers or by a nearby defect of the other sign. The initial-state part is from the Kohn–Sham core level in the ground state, and the screening part is the rest, which is negative where the electrons screen the hole better than at the reference. The final state is the one that an SCF with a closed shell reached, and there are no satellites, widths or intensities. Few atoms lie beside a dilute defect, so a shift doesn't show that its peak could be seen. A small v is a vacancy.", "lab_check": "This method missed its lab check, whose mark was a mean miss of 25%. On 36 shifts of a host's atom with one or two known bonds changed, r²SCAN's mean miss was 0.63 eV, or 56% of the measured shifts' mean size (59% in HSE06 and 52% in PBEsol). Of the 34 that were measured at 0.3 eV or more, it gave 33 the right sign and 1 almost no shift, but it gave the smaller shift of Si–H in silicon the wrong sign. All are lines of O, C, Si, Ge or As, so no metal's line was checked, and none was measured at a lone defect in a bulk crystal. They are of the same bond at a surface, at an interface or in a film, where its strain, screening and charge differ. Our shift was too large in 13 of the 14 where our defect was charged (mostly O–H), and too small in 15 of the 22 where it was neutral. On 6 shifts between two forms of a guest, mostly in heavily doped or implanted samples, r²SCAN's mean miss was 2.55 eV (89%), with every sign right. Most of that miss is from two shifts in SiO₂ between forms of opposite charge, which it made about 2.5 times too large.", "known_error": "In our tests in r²SCAN, a cell about twice as large moved 35 shifts at 16 charged defects by a mean 0.02 eV (1.5% of their mean size) and at most 0.08, and 12 shifts at 6 neutral ones by a mean 0.04 eV (6%) and at most 0.15, at a deep defect in silicon. A cutoff of 600 eV with harder PAW files for the light elements moved 20 shifts by a mean 0.01 eV (0.7%). Like atoms' core levels in the perfect cells differ by up to 0.04 eV, and mostly by under 0.01, so a shift of under 0.1 eV means little. Searching 61 defects again, with three times the random moves, found a lower state at 7 of their 183 stable charges (4%).", "lines": [{"line": "Ga 2p", "atom": "Ga2", "which": "the defect's own Ga", "neighbours_in_r²SCAN": "6 O at 1.91 to 2.24 Å", "Bader_charge_in_r²SCAN_e": 1.96, "against": "the line of Ga_In(0) in the same crystal", "shift_eV": {"r²SCAN": -0.09, "HSE06": -0.08, "PBEsol": -0.09}, "agreement_between_methods": "The three methods agree that it's within 0.1 eV of zero. They span 0.01 eV.", "parts_in_r²SCAN_eV": {"initial_state": -0.08, "screening": -0.01}, "alignment_and_images_included_in_r²SCAN_eV": 0.04, "reference_sites_in_r²SCAN": [{"neighbours": "6 O at 2.05 Å", "Bader_charge_e": 1.96}]}, {"line": "O 1s", "atom": "O1", "which": "part of the defect itself, on no site of O's own or sharing one", "neighbours_in_r²SCAN": "1 O at 1.49 Å, 1 Ga at 1.91 Å and 1 In at 2.27 Å", "Bader_charge_in_r²SCAN_e": -0.69, "against": "the line of O in the perfect crystal", "shift_eV": {"r²SCAN": 1.76, "HSE06": 1.88, "PBEsol": 1.64}, "agreement_between_methods": "The three methods agree on the sign. They span 0.24 eV, or 14% of their mean size.", "parts_in_r²SCAN_eV": {"initial_state": 1.21, "screening": 0.55}, "alignment_and_images_included_in_r²SCAN_eV": -0.03, "reference_sites_in_r²SCAN": [{"neighbours": "4 In at 2.13 to 2.23 Å", "Bader_charge_e": -1.29}]}, {"line": "In 3d", "atom": "In9", "which": "the In whose bonds the defect changes most, or one of several such, which is on or near a site of its own, 2.3 Å from the nearest part of the defect", "neighbours_in_r²SCAN": "7 O at 2.15 to 2.27 Å", "Bader_charge_in_r²SCAN_e": 1.98, "against": "the line of In on the same kind of site in the perfect crystal", "shift_eV": {"r²SCAN": 0.02, "HSE06": 0.01, "PBEsol": 0.0}, "shift_from_the_mean_line_of_all_its_sites_eV": {"r²SCAN": 0.03, "HSE06": 0.03, "PBEsol": 0.02}, "agreement_between_methods": "The three methods agree that it's within 0.1 eV of zero. They span 0.02 eV.", "parts_in_r²SCAN_eV": {"initial_state": -0.03, "screening": 0.05}, "alignment_and_images_included_in_r²SCAN_eV": -0.03, "reference_sites_in_r²SCAN": [{"share": 0.25, "neighbours": "6 O at 2.18 Å", "Bader_charge_e": 1.94, "shift_from_the_mean_eV": -0.04}, {"is_this_atom's": true, "share": 0.75, "neighbours": "6 O at 2.13 to 2.23 Å", "Bader_charge_e": 1.94, "shift_from_the_mean_eV": 0.01}]}], "structure_in_r²SCAN": {"shape": "One O lies between the sites, with 1 O at 1.49 Å, 1 Ga at 1.91 Å and 1 In at 2.27 Å. One Ga lies on a 6-fold site of In, with 6 O at 1.91 to 2.24 Å. Those two atoms are 1.91 Å apart. The site of In that holds Ga is of kind 2 of 2, which has 6 O at 2.13 to 2.23 Å in the perfect crystal.", "largest_force_eV_per_Å": 0.03, "triplet_above_the_closed_shell_at_this_structure_and_k_point_eV": 2.21, "nearest_and_most_shifted_atoms": {"columns": "atom, x, y and z (Å from the defect's middle), Bader charge (e), and initial-state shift (eV; Ga 2p, In 3d and O 1s) from its own site in the perfect crystal, or for one of the defect's own atoms from its reference", "rows": ["O1 -0.642 -0.046 -0.708 -0.69 +1.21", "Ga2 0.642 0.047 0.708 +1.96 -0.08", "O3 -1.408 1.208 -0.956 -0.74 +1.79", "O4 2.011 0.846 1.854 -1.29 +0.18", "O5 1.640 -1.316 -0.288 -1.28 -0.05", "O6 -0.466 -1.337 1.594 -1.29 -0.12", "O7 -0.621 1.349 1.841 -1.29 +0.11", "O8 1.617 1.399 -0.785 -1.28 -0.09", "In9 -2.086 -0.248 -2.444 +1.98 -0.03", "O10 -3.057 -1.281 -0.831 -1.28 -0.07", "In11 0.175 2.389 -1.983 +1.95 +0.06", "O12 -0.705 -1.795 -3.164 -1.28 -0.08", "O13 -0.621 1.013 -3.549 -1.29 +0.00", "In14 -1.981 -2.625 0.530 +1.95 +0.11", "In15 -2.036 2.468 0.650 +1.95 +0.01", "In16 0.837 -2.655 -1.951 +1.94 +0.08", "In17 0.829 2.351 3.070 +1.93 +0.11", "In18 0.174 -2.717 3.120 +1.93 -0.14", "O19 -3.040 3.840 1.924 -1.29 +0.13"]}, "references": {"Ga_In(0)": "One Ga lies on a 6-fold site of In, with 6 O at 2.05 Å. The site of In that holds Ga is of kind 1 of 2, which has 6 O at 2.18 Å in the perfect crystal."}, "primitive_cell_Å": ["5.0785 5.0785 5.0785", "5.0785 -5.0785 -5.0785", "-5.0785 5.0785 -5.0785"], "supercell_matrix": [[-1, 1, 0], [-1, -1, -2], [-1, -2, -1]], "nearest_image_Å": 14.4}, "run_times": ["r²SCAN relaxation in VASP, with core levels and a triplet's single point, 2 runs (160 to 161 atoms): 1,233 to 2,327 s each on 16 vCPUs (AMD EPYC).", "r²SCAN relaxation of the perfect cell in VASP, with core levels (160 atoms): 517 s on 16 vCPUs (AMD EPYC).", "r²SCAN single point in VASP, and its Bader charges in critic2, 3 runs (160 to 161 atoms): 512 to 1,088 s each on 16 vCPUs (AMD EPYC, Intel Xeon).", "r²SCAN single points without a core hole and with each, in VASP, from a semilocal warm-up, 4 runs (160 to 161 atoms): 1,145 to 2,597 s each on 16 vCPUs (AMD EPYC, Intel Xeon).", "HSE06 single point without a core hole, in VASP, from a semilocal warm-up, 3 runs (160 to 161 atoms): 2,086 to 2,633 s each on 16 vCPUs (AMD EPYC).", "HSE06 single point with a core hole, in VASP, from a semilocal warm-up, 7 runs (160 to 161 atoms): 1,771 to 4,114 s each on 16 vCPUs (AMD EPYC, Intel Xeon).", "PBEsol single points without a core hole and with each, in VASP, from a semilocal warm-up, 4 runs (160 to 161 atoms): 456 to 1,759 s each on 16 vCPUs (AMD EPYC, Intel Xeon).", "PBEsol single point without a core hole, in VASP, from a semilocal warm-up (160 atoms): 293 s on 16 vCPUs (Intel Xeon)."]}